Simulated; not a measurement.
{"formula": "CsScCl3", "space_group": "P6_3/mmc", "property": "Bader charges", "method": {"name": "r²SCAN+rVV10, with Bader's analysis of the density", "program": "our DFT code", "known_error": "In our tests on over 100 crystals, our DFT code's and VASP's mean charges of an element differed by 0.01 e in the median, and by about 0.3 e at most, in perchlorates, where our DFT code's match a calculation with all the electrons."}, "notes": ["A Bader charge is not an oxidation state: in a salt it's usually smaller, and in an alloy it also counts how the atoms share the space.", "Our own script averages the atoms' charges, and gives any maximum of the density on a bond between two like atoms of a non-metal or metalloid to those atoms.", "Electrons between the atoms, as in an electride, count as an atom's unless the density has a maximum there.", "The remaining notes are on the crystal's structure and ground state.", "Without a U, r²SCAN+rVV10 can turn an insulating oxide or halide with moments into a metal.", "r²SCAN+rVV10 can give a metal moments that are too large, or that the real one lacks, and can choose the wrong order."], "values": {"mean_charges_e": {"Cs": 0.88, "Sc": 1.54, "Cl": -0.81}, "mean_basin_volumes_Å3": {"Cs": 36.4, "Sc": 11.1, "Cl": 30.4}}, "structure": {"cell": {"a": 7.368, "c": 5.904}, "sites": [["Cs", "2c", "1/3", "2/3", 0.25], ["Sc", "2a", 0, 0, 0], ["Cl", "6h", 0.8345, 0.669, 0.25]], "relaxed_in": "r²SCAN+rVV10", "starting_structure": "a measured one from the Crystallography Open Database"}, "ground_state": {"method": "r²SCAN+rVV10", "program": "our DFT code", "energy_above_hull_meV_per_atom": 4, "magnetic_order": "ferromagnetic", "kind_of_order_is_decided_in_this_method": false}, "run_times": {"this_property": ["Our DFT code, r²SCAN+rVV10 single point with Bader charges (10 atoms, 441 k-points, spin-polarised): 27 s on 16 vCPUs (AMD EPYC)."]}}